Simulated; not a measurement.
{"formula": "Ba4FeTi2O10", "space_group": "Cmce", "property": "electric field gradients and quadrupole couplings", "method": {"name": "r²SCAN+U (U = 2.5 eV on Fe and 1.4 eV on Ti)", "program": "dft", "known_error": "In our tests on 74 crystals, none a known magnet or with a U, 83 quadrupole couplings lay typically 10% from the measured ones, but small ones can be far off, and in four salts with nearly degenerate d orbitals Fe's Mössbauer splittings were mostly 1.6 to 3 times too large."}, "notes": ["The gradients are for atoms at rest. Vzz is the tensor's principal value of largest size. A coupling is the size of eQVzz/h, for the isotope's tabulated quadrupole moment Q (Stone, IAEA, INDC(NDS)-0833, 2021). A site's number counts its element's sites in the structure's order.", "The gradients are those of the magnetic state, whose order, uneven filling of the orbitals or slight distortion can give a site a gradient or an asymmetry that the structure's symmetry forbids. Where it makes a site's atoms differ, the largest is given. An NQR line leaves out the hyperfine field of that order, which would split it.", "The remaining notes are on the crystal's structure and ground state.", "In our tests on oxides, the gap in r²SCAN with a U missed measured ones by 0.5 eV on average, and was about as often too wide as too narrow.", "r²SCAN+U can choose the wrong magnetic order, or give one to a crystal that really has none."], "caution": "Some of these results are doubtful; see the notes after them.", "structure": {"cell": {"a": 5.778, "b": 13.341, "c": 12.882}, "sites": [["Ba", "8f", 0, 0.034, 0.362], ["Ba", "8f", 0, 0.2379, 0.1013], ["Fe", "4a", 0, 0, 0], ["Ti", "8f", 0, 0.1318, 0.8476], ["O", "8e", 0.25, 0.3815, 0.25], ["O", "8f", 0, 0.036, 0.1402], ["O", "8f", 0, 0.2336, 0.3577], ["O", "16g", 0.221, 0.1026, 0.9651]], "relaxed_in": "r²SCAN+U (U = 2.5 eV on Fe and 1.4 eV on Ti)", "starting_structure": "a guess, made by putting other elements into another crystal's structure, and relaxing or resizing it with learned potentials"}, "values": {"sites": {"Ba1": {"Vzz_1e21_V_per_m2": 7.85, "asymmetry": 0.62, "isotope": "137Ba", "quadrupole_coupling_size_MHz": 44.8, "highest_NQR_line_MHz": 23.8}, "Ba2": {"Vzz_1e21_V_per_m2": -9.91, "asymmetry": 0.98, "isotope": "137Ba", "quadrupole_coupling_size_MHz": 56.5, "highest_NQR_line_MHz": 32.5}, "Fe": {"Vzz_1e21_V_per_m2": 14.4, "asymmetry": 0.22}, "Ti": {"Vzz_1e21_V_per_m2": -0.3, "asymmetry": 0.91, "Vzz_axis": "along a", "isotope": "49Ti", "quadrupole_coupling_size_MHz": 1.81, "highest_NQR_line_MHz": 0.353}, "O1": {"Vzz_1e21_V_per_m2": -1.77, "asymmetry": 0.73, "isotope": "17O", "quadrupole_coupling_size_MHz": 1.1, "highest_NQR_line_MHz": 0.303}, "O2": {"Vzz_1e21_V_per_m2": 7.97, "asymmetry": 0.25, "isotope": "17O", "quadrupole_coupling_size_MHz": 4.93, "highest_NQR_line_MHz": 1.46}, "O3": {"Vzz_1e21_V_per_m2": -1.77, "asymmetry": 0.14, "isotope": "17O", "quadrupole_coupling_size_MHz": 1.09, "highest_NQR_line_MHz": 0.327}, "O4": {"Vzz_1e21_V_per_m2": 7.2, "asymmetry": 0.4, "isotope": "17O", "quadrupole_coupling_size_MHz": 4.46, "highest_NQR_line_MHz": 1.3}}}, "ground_state": {"method": "r²SCAN+U", "program": "dft", "energy_above_hull_meV_per_atom": 8, "magnetic_order": "ferromagnetic", "kind_of_order_is_decided_in_this_method": false}, "notes_on_the_results": {"notes": ["Where the asymmetry is near 1, Vzz's sign and axis say little.", "The remaining notes are on the crystal's structure and ground state.", "The magnetic order is undecided, since the lowest states are too close to rank with confidence.", "The gap depends on the order: in r²SCAN+U and on the same k-points, another state, with opposed spins and no net moment, has a gap that is 0.11 eV wider.", "The electrons with a U may settle in several states, and this is the lowest that a search found in this cell."]}, "run_times": {"this_property": ["r²SCAN+U single point with electric field gradients (34 atoms, 96 k-points, spin-polarised): 80 s on 16 vCPUs (AMD EPYC)."]}}